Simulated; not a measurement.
{"formula": "HfSiO4", "space_group": "I4_1/amd", "property": "point defect", "of": {"defect": "interstitial Al"}, "method": {"name": "HSE06 supercell at one k-point, with the atoms relaxed from where r²SCAN left them after a search in PBEsol, and corrected for its size, with r²SCAN's changes of energy in a larger supercell of 252 atoms", "program": "VASP 6.6.1, with our DFT code for the band gap and the permittivities, and pydefect 0.10.1 for the correction", "known_error": "This sort of defect wasn't checked systematically, but donors' levels deeper than 0.1 eV were 0.3 eV from measured ones on average, and anion vacancies' 0.5 eV; those tests had no larger supercell and no relaxation in the hybrid. This method failed a later check on impurities of many sorts, though it would have passed without the cases in Ge. It missed 11 of 52 measured levels, and we allowed at most a fifth. With each missed one put at a band edge, it was off by 17% of the gap on average, and a guess of mid-gap by 24%. That leaves out 54 more, which it hadn't settled or hadn't been run for. Of the 33 in hosts other than Ge it missed 2, and was off by 9%, against that guess's 24%."}, "notes": ["Each charge's spin was chosen at a k-point that splits degenerate levels, and in PBEsol unless another came close there, so a higher one may be the true one. Only its likeliest places were calculated, so a lower one may have been missed. Only the nearest neighbours are listed, so longer bonds may be left out.", "The remaining notes are on the crystal's structure and ground state.", "The gap in r²SCAN is typically 20 to 30% too narrow, by our tests."], "caution": "Some of these results are doubtful; see the notes after them.", "values": {"host_band_gap_eV": 7.23, "stable_charges": null, "transition_levels": [{"charges": "+3/+1", "above_valence_band_eV": 4.87, "below_conduction_band_eV": 2.36}, {"charges": "+1/0", "above_valence_band_eV": 6.26, "below_conduction_band_eV": 0.97}, {"charges": "0/-2", "above_valence_band_eV": null, "below_conduction_band_eV": null}, {"charges": "-2/-3", "above_valence_band_eV": 6.55, "below_conduction_band_eV": 0.69}], "capture_of_a_carrier": {"charge_before": 0, "captures": "hole", "zero_phonon_line_eV": 6.26, "relaxation_energy_eV": 1.01, "mean_phonon_energy_meV": 74, "huang_rhys_factor": 13.6, "classical_barrier_to_nonradiative_capture_eV": 6.83, "emission_peak_if_radiative_eV": 5.25, "emission_width_at_300_K_eV": 0.68}}, "structure": {"origin_choice": 2, "cell": {"a": 6.582, "c": 5.971}, "sites": [["Hf", "4a", 0, 0.75, 0.125], ["Si", "4b", 0, 0.25, 0.375], ["O", "16h", 0, 0.0654, 0.1949]], "relaxed_in": "r²SCAN", "starting_structure": "a measured one from the Crystallography Open Database"}, "ground_state": {"method": "r²SCAN", "program": "our DFT code", "energy_above_hull_meV_per_atom": 0, "magnetic_order": "none"}, "notes_on_the_results": {"notes": ["Charges from +3 to −3 were calculated, in a supercell of 96 atoms whose images lie 11.1 Å apart. There, at one mean-value k-point, away from Γ, VASP relaxed 30 defect structures with PBEsol, and then, with r²SCAN, the best at each charge that the defect held. A relaxation stops, often at its first step in the second functional, once it is predicted to gain under 4 meV more in the first or 8 meV in the second, and that gain is counted. One that runs out of steps may have up to 50 meV left. The size correction (after Kumagai and Oba) uses a static permittivity of 11.6.", "VASP then relaxed the perfect cell and seven of the defect's structures in HSE06, on the same lattice. The perfect cell's atoms moved by up to 0.01 Å, which gained 0.01 eV, and the defect's structures were given the same moves beforehand. The valence-band top is the perfect cell's highest level, moved by r²SCAN's step from its k-point to the true top. The gap of 7.23 eV is HSE06's by our DFT code on r²SCAN's structure, less the 0.01 eV by which relaxing narrowed it at the cell's k-point. These values leave out spin–orbit coupling, which hardly changes the ground state's gap.", "The study in r²SCAN has these doubts. The closed shell at a charge of −1 came out unstable beside a stable open one, from whose structure it wasn't started. So a lower form or spin of it may have been missed, and its energy and levels aren't settled. The hybrid started only from its structures, so a level beside a charge of −1 isn't settled here either.", "With r²SCAN, VASP also relaxed the states that are stable or nearly so in a larger supercell, of 252 atoms whose images lie 14.5 Å apart, and corrected them likewise. That changed their energies by +0.12 eV at +3, +0.13 eV at +2, +0.04 eV at +1, +0.09 eV at 0, −0.02 eV at −1, +0.16 eV at −2 and +0.16 eV at −3. HSE06 wasn't run in that cell, and its energies at those charges are given the same changes.", "As the Fermi level rises through the gap, the defect's charge seems to go from +3 to +1, then 0, then −2, then −3. (+3/+1) lies 4.87 eV above the valence-band top and 2.36 eV below the conduction-band bottom. It takes more than one electron at once (negative U), and there the charge +2 lies 0.84 eV higher. (+1/0) lies 6.26 eV above the valence-band top and 0.97 eV below the conduction-band bottom. (0/−2) isn't settled, and came out 6.32 eV above the valence-band top and 0.92 eV below the conduction-band bottom. It takes more than one electron at once (negative U), and there the charge −1 lies 0.65 eV higher. (−2/−3) lies 6.55 eV above the valence-band top and 0.69 eV below the conduction-band bottom.", "Counting from the valence-band top, the study from r²SCAN's energies, in HSE06's gap of 7.24 eV on r²SCAN's structure, has (+3/+1) at 4.84 eV; (+1/0) at 6.20 eV; (0/−2) at 6.30 eV; (−2/−3) at 6.54 eV. Not all of that study's levels are settled.", "At a charge of +3, it has 6 O at 1.82 to 1.94 Å. At a charge of +1, it has 5 O at 1.72 to 2.02 Å, and one Si atom has moved 1.1 Å away from it. At a charge of 0, with one unpaired electron and 76% of the atoms' spin on one Hf, it has 6 O at 1.72 to 2.06 Å, and one Si atom has moved 1.0 Å away from it. At a charge of −2, with one unpaired electron and 87% of the atoms' spin on two Hf, it has 4 O at 1.81 to 1.96 Å, and one O atom has moved 1.6 Å away from it. At a charge of −3, it has 4 O at 1.81 to 1.97 Å, and one O atom has moved 1.6 Å away from it.", "At a charge of −1 it can rearrange, but the best such structure that was found misses being stable by 0.65 eV where it comes nearest: it has 3 O at 1.95 to 2.01 Å and 1 Si at 2.24 Å.", "The defect's own relaxation in HSE06 gained 0.01 eV at +3, 0.02 eV at +2, 0.02 eV at +1, 0.01 eV at 0, 0.02 eV at −1, 0.02 eV at −2 and 0.03 eV at −3.", "At a charge of 0 the defect can capture a hole from the valence-band top, which frees 6.26 eV. The atoms then move, by 2.8 amu^½ Å in mass-weighted distance, and give 1.01 eV to phonons, so the emission peaks at 5.25 eV. Of that relaxation, 0.26 eV is the correction for the cell's size, mostly for the ions' polarisation beyond it. The motion and its forces are only those within the cell. By the forces that set off that motion, the phonons' mean energy is 74 meV, and so the Huang–Rhys factor is 14. That makes the band 0.65 eV wide at half its height in the cold, and 0.68 eV at 300 K. The two states' parabolas cross 6.8 eV up, which is the classical barrier to capture without light. Any error in HSE06's gap passes into these energies. Stiff modes rule the phonons' mean energy, so the Huang–Rhys factor is a lower bound. In our one test, HSE06 put the emission of C in GaN 0.6 eV too low.", "At a charge of +1 at least one starting structure didn't settle, or rearranged the whole cell, and is left out.", "HSE06 often makes so wide a gap too narrow, by a few tenths of an eV or, in the widest, by over 2 eV, so levels may lie further from one edge or both than is given, and one just inside the true gap may be missed.", "This defect has no settled list of stable charges in r²SCAN, HSE06 or DD-RSH-CAM, so the functionals aren't compared on those, or on whether it has donor or acceptor levels. Of the levels that can be compared, (+1/0) differs most: r²SCAN, HSE06 and DD-RSH-CAM put it 86%, 87% and 82% of the way up their gaps, and differ by 5% of the gap. Levels that aren't settled in r²SCAN, HSE06 or DD-RSH-CAM are left out of this comparison, and the functionals may differ more on those. These results aren't independent: each hybrid starts from r²SCAN's structures and spins and tries no other charge, and r²SCAN takes HSE06's band edges.", "Across a series of dopants between the atoms in this crystal, r²SCAN, HSE06 and DD-RSH-CAM agree on the trend of the levels that all three give as values. Among 6 dopants, 15 pairs of those levels have the same charges and lie at least 5% of the gap apart in some functional, and all three put 15 of these pairs in the same order. That leaves out any level that one of them doesn't settle, on which they may agree less. On whether a dopant can turn positive, negative, both or neither anywhere in the gap, they agree for 5 of the 5 whose stable charges all three give."]}, "run_times": {"this_property": ["Our DFT code, r²SCAN single point (12 atoms, 4×4×4 k-mesh): 4 s on 4 vCPUs (AMD EPYC 9R45).", "Our DFT code, HSE06 single point with band energies (12 atoms, 45 k-points, bands at 6 k-points): 41 s on 16 vCPUs (AMD EPYC).", "Our DFT code, r²SCAN single point with band energies (12 atoms, 192 k-points, bands at 4 k-points): 10 s on 4 vCPUs (AMD EPYC).", "Our DFT code, r²SCAN DFPT Γ-point phonons, permittivity and Born charges with their ground state (12 atoms, 4×4×4 k-mesh, further k-points of its own for the field's response): 31 s on 4 vCPUs (AMD EPYC 9R45).", "pydefect, finite-size charge corrections, 46 runs: 1 to 5 s each on 4 vCPUs, summing to 1.8 min.", "Its runs, timed or not, include those on the perfect crystal, and the semilocal search for the defect's structures."]}}